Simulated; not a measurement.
{"formula": "C14H14O3S", "space_group": "P-1", "property": "effective masses", "method": {"name": "r²SCAN+rVV10 without spin–orbit coupling or phonons, as the bare bands' conductivity masses, averaged over each edge's carriers at 300 K", "program": "The DFT code and BoltzTraP2 26.3.1"}, "notes": ["A carrier's mass is the harmonic mean over directions.", "The distance to the next band is the least at one k-point, among the states within 0.1 eV of the edge.", "A density-of-states mass gives the effective density of states at 300 K, and can lie under the conductivity mass where a band isn't parabolic.", "Values are capped at 50 mₑ. A heavier mass is only rough, and the interpolation's noise can make it far too light.", "Coordinates of k are in the reciprocal axes of the conventional cell.", "The remaining notes are on the crystal's structure and ground state.", "In a crystal of molecules, the gap in r²SCAN+rVV10 was typically 35 to 45% narrower than by G₀W₀ in our tests."], "values": {"electron_mass_mₑ": 32, "electron_masses_by_direction_mₑ": {"at 13° from [10−1]": 17, "at 17° from a": 38, "at 8° from the normal to the ac plane": "over 50"}, "electron_density_of_states_mass_mₑ": 13, "effective_density_of_conduction_states_at_300_K_per_cm3": 1.2e+21, "conduction_bottom_at": "zone-boundary point k = (0, 0, 0.5)", "distance_to_the_next_conduction_band_eV": 0.05, "hole_mass_mₑ": 20, "hole_masses_by_direction_mₑ": {"at 4° from a": 7.7, "at 9° from b": "over 50", "at 4° from the normal to the ab plane": "over 50"}, "hole_density_of_states_mass_mₑ": 9.9, "effective_density_of_valence_states_at_300_K_per_cm3": 7.8e+20, "valence_top_at": "zone-boundary point k = (0, 0, 0.5)", "distance_to_the_next_valence_band_eV": 0.11}, "structure": {"cell": {"a": 6.862, "b": 8.09, "c": 10.791, "alpha": 78.54, "beta": 84.48, "gamma": 84.99}, "sites": [["C", "2i", 0.0206, 0.2542, 0.0384], ["C", "2i", 0.0421, 0.7211, 0.7289], ["C", "2i", 0.0544, 0.7688, 0.0732], ["C", "2i", 0.0677, 0.1766, 0.831], ["C", "2i", 0.1096, 0.6869, 0.8606], ["C", "2i", 0.1279, 0.6814, 0.5004], ["C", "2i", 0.1477, 0.6084, 0.6418], ["C", "2i", 0.2229, 0.2199, 0.0494], ["C", "2i", 0.2613, 0.8277, 0.4606], ["C", "2i", 0.2686, 0.1452, 0.8424], ["C", "2i", 0.2901, 0.6094, 0.8847], ["C", "2i", 0.3448, 0.1686, 0.9519], ["C", "2i", 0.367, 0.5837, 0.6557], ["C", "2i", 0.4303, 0.5603, 0.7883], ["H", "2i", 0.0059, 0.1577, 0.7464], ["H", "2i", 0.0242, 0.277, 0.5174], ["H", "2i", 0.0618, 0.8554, 0.6894], ["H", "2i", 0.088, 0.4841, 0.6675], ["H", "2i", 0.1149, 0.2933, 0.2681], ["H", "2i", 0.1757, 0.5828, 0.4457], ["H", "2i", 0.2096, 0.7442, 0.0851], ["H", "2i", 0.1959, 0.948, 0.4814], ["H", "2i", 0.2886, 0.2386, 0.1323], ["H", "2i", 0.3207, 0.847, 0.362], ["H", "2i", 0.3376, 0.5813, 0.9801], ["H", "2i", 0.3623, 0.1017, 0.7669], ["H", "2i", 0.4319, 0.4788, 0.6123], ["H", "2i", 0.5009, 0.1469, 0.9619], ["O", "2i", 0.3557, 0.2726, 0.5151], ["O", "2i", 0.4008, 0.4974, 0.1918], ["O", "2i", 0.4764, 0.8962, 0.6376], ["S", "2i", 0.4666, 0.7723, 0.5586]], "relaxed_in": "r²SCAN+rVV10", "starting_structure": "a measured one from the Crystallography Open Database"}, "ground_state": {"method": "r²SCAN+rVV10", "program": "dft", "energy_above_hull_meV_per_atom": 191, "magnetic_order": "none"}, "notes_on_the_results": {"notes": ["Electrons, whose edge lies at the zone-boundary point k = (0, 0, 0.5): 16.7 mₑ at 13° from [10−1], 38.4 at 17° from a and 120 at 8° from the normal to the ac plane, with a harmonic mean of 31.7. Their density-of-states mass, with all bands and valleys, is 13.0 mₑ. At the edge's own wavevector, the next band lies 0.10 eV higher. Among the states within 0.1 eV of the edge, that vertical distance falls to about 0.05 eV.", "Holes, whose edge lies at the zone-boundary point k = (0, 0, 0.5): 7.65 mₑ at 4° from a, 75 at 9° from b and 120 at 4° from the normal to the ab plane, with a harmonic mean of 19.7. Their density-of-states mass, with all bands and valleys, is 9.89 mₑ. At the edge's own wavevector, the next band lies 0.22 eV lower. Among the states within 0.1 eV of the edge, that vertical distance falls to about 0.11 eV.", "The remaining notes are on the crystal's structure and ground state.", "Its volume ends 6% smaller than in the measured structure from which it began. The calculation leaves out thermal and zero-point expansion."], "on_the_method": {"known_error": "We have no test on crystals of molecules or on bands as narrow as its electrons' and holes', whose masses depend strongly on the functional, and whose real carriers often hop as small polarons."}}, "run_times": {"this_property": ["r²SCAN+rVV10 single point with band energies, 5 runs (64 atoms, 18 k-points): from 10 s (bands at 1 k-point) to 87 s (bands at 137 k-points) on 16 vCPUs, summing to 4.6 min.", "BoltzTraP2, band interpolation and Boltzmann transport (64 atoms, 6 bands, 151 irreducible k-points): 4 s on 4 vCPUs (AMD EPYC).", "Together these used 73 vCPU-minutes."]}}